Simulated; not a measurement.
{"material": "4 layers of H-MoTe₂, stacked as AbA BcB CaC AcA", "series": ["4 layers of H-MoTe₂: the stacking changes"], "method": "Plane-wave PAW DFT in VASP, with static nuclei and a dipole correction, for a free-standing stack. It's relaxed in r²SCAN+rVV10 at 380 eV and 12×12 k-points, and again in each of rev-vdW-DF2, optB86b-vdW and LDA, on that method's own lattice. The lattice is the lone layer's. HSE06-D3(BJ) gives single points on the r²SCAN+rVV10 structures, at 350 eV and 6×6 k-points. Levels are generalised Kohn–Sham ones, on the mesh and the lines of symmetry, or for HSE06 on its mesh and at the main method's edges and valleys. Spin–orbit coupling is left out unless it's named, and starts with spin were tried in r²SCAN+rVV10. Each layer's type of structure is assumed, and it may never have been made in that form. The stacking is chosen, and keeps its threefold symmetry. It needn't be the lowest. The FFT grids are set by hand, so that compared runs share them, and VASP warns wherever one is under its accurate size.", "definitions": "A stacking's letters are its planes' sites from the bottom, with capitals for the anions and a space between layers. Two layers are parallel if the sites run the same way from the first plane of each to its second. The binding energy is against the layers alone on the same lattice, per area of one interface, and a spacing is between the facing planes of atoms. The potential's step is the electrostatic potential in the vacuum above less that below, and so is positive where the dipole points up. An electron's vacuum level is that much higher below than above. The polarisation is the dipole per area, which is ε₀ times the step. The moved electrons are those that cross the middle of a gap as the layers are put together.", "known_errors": ["Against measurements, r²SCAN+rVV10's mean absolute error, as a share of their mean, is 16% for the steps of BN's and four dichalcogenides' parallel stacks of 2 to 6 layers (chiefly Wang et al., arXiv:2108.07659, and Cao et al., arXiv:2407.20303; 14 values, mostly too low; 18% in changes between like cases, with 13 of 16 the right way; mark met); 0.3% for hexagonal layers' lattice constants, against their bulk crystals' (11 values, mostly too high; 2.2% in changes between like cases, with 53 of 53 the right way; mark met); 1.6% for the distances between layers' middles, against their bulk crystals' (13 values, mostly too high; 3.4% in changes between like cases, with 67 of 67 the right way; mark met). The marks are our own, and were set beforehand.", "r²SCAN+rVV10's steps are 10% off measured ones in bilayers and 20% in thicker stacks, for BN and dichalcogenides. It puts MoS₂'s above those of WS₂, MoSe₂ and WSe₂, where the one study of all four puts it lowest.", "The LDA has no long-range dispersion. Its binding energies in an early sample of bilayers differ from r²SCAN+rVV10's by 34% (144 cases, mostly below, and 50% at worst).", "Band edges and gaps weren't checked against measurements. These methods' gaps, HSE06's included, are usually under a free layer's quasiparticle gap."], "layers": [{"layer": "H-MoTe₂", "structure": "trigonal prismatic (H)", "r²SCAN+rVV10": {"own_lattice_constant_A": 3.536, "strain_percent": 0.0, "size_of_its_own_step_V": 0.0}}], "each_layer_against_the_one_below": ["parallel", "parallel", "antiparallel"], "lattice_constant_A": {"r²SCAN+rVV10": 3.536, "LDA": 3.465}, "spacings_from_the_bottom_A": {"r²SCAN+rVV10": [3.568, 3.564, 3.527], "LDA": [3.332, 3.34, 3.282]}, "potential's_step_mV": {"r²SCAN+rVV10": -105.1, "LDA": -139.9, "HSE06-D3(BJ)": -105.3}, "methods_agree_on_its_sign": "yes", "polarisation_pC_per_m": {"r²SCAN+rVV10": -0.931, "LDA": -1.239, "HSE06-D3(BJ)": -0.932}, "rise_of_the_mean_potential_at_the_atoms_from_each_layer_to_the_next_mV": {"r²SCAN+rVV10": [-44.8, -51.2, -7.8], "LDA": [-55.0, -66.3, -15.8], "HSE06": [-43.2, -51.4, -9.3]}, "electrons_moved_up_across_each_gap_1e12_per_cm2": {"r²SCAN+rVV10": [1.44, 1.55, 0.11]}, "gap_eV": {"r²SCAN+rVV10": 1.002, "LDA": 0.743, "HSE06": 1.336}, "valence_and_conduction_edges_against_the_vacuum_above_eV": {"r²SCAN+rVV10": [-5.014, -4.012], "LDA": [-5.004, -4.26], "HSE06": [-5.167, -3.831]}, "their_places": {"r²SCAN+rVV10": ["Γ, with 2%, 22%, 54% and 21% on the layers from the bottom", "0.60 of the way from Γ to K, with 26%, 39%, 25% and 10% on the layers from the bottom"], "HSE06": ["Γ, with 2%, 23%, 54% and 21% on the layers from the bottom", "0.60 of the way from Γ to K, with 25%, 38%, 26% and 11% on the layers from the bottom"]}, "r²SCAN+rVV10_structure": {"cell_A": [[3.0624, -1.7681, 0.0], [3.0624, 1.7681, 0.0], [0.0, 0.0, 38.0]], "fractional_positions": {"Te": "0.0000 0.0000 0.1701; 0.0000 0.0000 0.2648; 0.3333 0.3333 0.3587; 0.3333 0.3333 0.4534; 0.6667 0.6667 0.5472; 0.6667 0.6667 0.6418; 0.0000 0.0000 0.7347; 0.0000 0.0000 0.8293", "Mo": "0.3333 0.3333 0.2174; 0.6667 0.6667 0.4060; 0.0000 0.0000 0.5945; 0.6667 0.6667 0.7820"}}, "run_times": ["r²SCAN+rVV10 relaxation in VASP, 3 runs (3 atoms): 44 to 109 s each on 8 vCPUs (AMD EPYC, Intel Xeon).", "r²SCAN+rVV10 relaxation in VASP (12 atoms): 554 s on 16 vCPUs (Intel Xeon).", "r²SCAN+rVV10 single point and bands in VASP (12 atoms): 220 s on 32 vCPUs (AMD EPYC).", "rev-vdW-DF2 relaxation in VASP, 3 runs (3 to 12 atoms): 63 to 341 s each on 8 vCPUs (AMD EPYC).", "rev-vdW-DF2 single point and bands in VASP (12 atoms): 227 s on 16 vCPUs (AMD EPYC).", "rev-vdW-DF2 single point and bands with spin–orbit coupling in VASP (12 atoms): 672 s on 32 vCPUs (AMD EPYC).", "optB86b-vdW relaxation in VASP, 3 runs (3 to 12 atoms): 58 to 751 s each on 8 vCPUs (AMD EPYC).", "optB86b-vdW single point and bands in VASP (12 atoms): 186 s on 16 vCPUs (AMD EPYC).", "LDA relaxation in VASP, 3 runs (3 to 12 atoms): 35 to 773 s each on 8 vCPUs (AMD EPYC).", "LDA single point and bands in VASP (12 atoms): 176 s on 16 vCPUs (AMD EPYC).", "r²SCAN+rVV10 single points with spin in VASP (12 atoms): 911 s on 16 vCPUs (AMD EPYC).", "r²SCAN+rVV10 single points of the layers, together and alone, in VASP (12 atoms): 374 s on 16 vCPUs (AMD EPYC).", "HSE06-D3(BJ) single point in VASP (12 atoms): 1,342 s on 32 vCPUs (AMD EPYC)."]}